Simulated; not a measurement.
{"formula": "RbAuSe2", "space_group": "P4/mbm", "property": "refractive index and optical absorption", "method": {"name": "r²SCAN+rVV10 by independent particles, moved to HSE06's gap, without excitons, local fields, phonons or spin–orbit coupling", "program": "dft", "known_error": "In our tests on 54 crystals with direct gaps over 1.2 eV, it missed the refractive index measured below the gap by 3% on average, while Abbe numbers were about a quarter too high, and absorption near the edge was often only half the measured."}, "notes": ["If p, d or f levels of Au form a band edge, spin–orbit coupling mixes them, which can brighten a weak or forbidden transition, though not one that parity forbids.", "The onsets share the error of HSE06's gap. In our tests on 150 semiconductors to which it gave 1 to 4 eV, HSE06 missed the measured gap by 0.3 eV on average, and was up to about 1 eV too narrow in ionic ones.", "Coordinates of k are in the reciprocal axes of the conventional cell.", "The remaining notes are on the crystal's structure and ground state.", "The gap in r²SCAN+rVV10 is typically 20 to 30% too narrow, by our tests."], "caution": "The crystal's structure or ground state is in some doubt; see the notes after the results.", "structure": {"cell": {"a": 7.891, "c": 3.706}, "sites": [["Rb", "2a", 0, 0, 0], ["Au", "2d", 0, 0.5, 0], ["Se", "4h", 0.1488, 0.6488, 0.5]], "relaxed_in": "r²SCAN+rVV10", "starting_structure": "a calculated one, made by putting other elements into a structure from the Materials Project or the Crystallography Open Database and relaxing it with the learned potential PET-OMat"}, "values": {"refractive_index_at_long_wavelengths": 2.69, "electronic_permittivity": 7.22, "refractive_index_at_589_nm": 3.33, "refractive_index_at_589_nm_by_polarisation": {"across c": 2.79, "along c": 4.21}, "birefringence_at_long_wavelengths": 0.783, "birefringence_at_589_nm": 1.422, "abbe_number": null, "onset_of_direct_absorption_at_1_per_μm_eV": 2.19, "onset_above_band_gap_eV": 0.42, "onset_of_direct_absorption_at_10_per_μm_eV": 2.53, "direct_absorption_at_589_nm_per_μm": 0, "efficiency_of_an_ideal_solar_cell_0.5_μm_thick_by_direct_absorption_percent": 14.5}, "ground_state": {"method": "r²SCAN+rVV10", "program": "dft", "energy_above_hull_meV_per_atom": 0, "magnetic_order": "none"}, "notes_on_the_results": {"notes": ["Every transition is moved up by 0.66 eV, which makes the least direct gap 2.12 eV, as in HSE06. The band gap in HSE06 is 1.77 eV, and without phonons nothing is absorbed between the two.", "The transition across r²SCAN+rVV10's least direct gap, at a point near k = (0.14, 0, 0.21), is forbidden or nearly so: its Kane energy 2|p|²/m is under 0.01 eV. The first transition at that point whose mean Kane energy is 1 eV or more lies 0.62 eV higher.", "The polarisations' onsets lie close together: their spread, from where one reaches 1 per μm to where all do, is 0.05 eV.", "Up to 9 eV, the mean ε₂, smoothed by 0.1 eV, has peaks of 19 at 2.8 eV, 5.4 at 5.7 eV and 7.2 at 6.6 eV.", "The mean index rises by 1.4366 from 656 to 486 nm, for an Abbe number of 1.6, which doesn't count, since the crystal absorbs at or near those wavelengths.", "Sunlight (AM1.5G) offers 20.5 mA/cm² above the band gap of 1.77 eV, of which a film 500 nm thick on a mirror, with no reflection at its front, absorbs 10.9 by direct transitions. With only the radiative loss of a perfect absorber with that gap, a film's efficiency would be 14.5%. With so indirect a gap a real film also absorbs with a phonon's help, as silicon does, and could be far more efficient.", "The remaining notes are on the crystal's structure and ground state.", "Learned potentials relaxed some other structures of this formula and put them higher, and DFT didn't calculate them, so one may still be lower."]}, "run_times": {"this_property": ["HSE06 single point with band energies (8 atoms, 64 k-points, bands at 2 k-points): 47 s on 16 vCPUs (Intel Xeon).", "r²SCAN+rVV10 single point with independent-particle optics (8 atoms, 72 k-points, 36-point k-mesh for the optics, 102 bands, k·p interpolation between the k-points): 1.7 min on 4 vCPUs (Intel Xeon).", "r²SCAN+rVV10 single point with independent-particle optics (8 atoms, 72 k-points, 1 k-point for the optics, 14 empty bands): 24 s on 4 vCPUs (Intel Xeon).", "Together these used 21 vCPU-minutes."]}}